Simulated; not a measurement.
{"molecule": "Cu(nacnac)(NCMe)", "what": "The cross section and rate for the ionisation of (acetonitrile)(N,N'-dimethyl-2,4-pentanediiminato)copper by electrons, with its polarisability, in the gas", "formula": "C9H16CuN3", "ligands": {"nacnac": "N,N'-dimethyl-2,4-pentanediiminato", "NCMe": "acetonitrile"}, "about": "Each species is calculated as one molecule in vacuum, in its lowest form found. Molecules are chosen to fill series, and some have never been made.", "note": "Cu(nacnac)(NCMe) has 1 further Cu–C contact at a bonding distance (1.99 Å).", "series": ["The ions of Cu(NCMe)X, in the gas", "The ions of Cu(nacnac)L (L neutral), in the gas"], "method": {"structure": "The lowest form found of the neutral, a singlet, from starts that the learned potential OrbMol-v2 proposed. It was relaxed in ωB97X-D3(BJ), in PySCF.", "cross_section": "The binary-encounter-Bethe (BEB) model of Kim and Rudd (Phys. Rev. A 50, 3954), a formula with no fitted constant, on the binding and kinetic energies of Hartree–Fock orbitals from PySCF 2.15.1. Those are in def2-TZVP. The level with the largest share (99%) of the orbital that ωB97X-D3(BJ)'s ion lacks is moved to ωB97M-V's vertical ionisation energy, as is any that lies above that, and the others keep Hartree–Fock's energies, which are often too deep. The rates depend strongly on those levels, so they're rougher than the peak. It's the total over all the ions that a collision gives, but leaves out excitation followed by autoionisation. Orbitals of like energies are listed together. Atoms beyond Ne have that basis uncontracted, and SBKJC core potentials, after Huo and Kim (Chem. Phys. Lett. 319, 576). Ionisation from those cores is left out.", "on_G₀W₀'s_levels": "The same sum, on ωB97X-D3(BJ)'s orbitals in that basis, with their binding energies from PySCF's G₀W₀ (density-fitted, by analytic continuation), and with no level moved. Each estimates a band of the photoelectron spectrum, without spin–orbit coupling, though beyond about 20 eV a real band often breaks up into satellites. Levels that DFT puts deeper than 40 eV only keep DFT's energies, and are marked so. A level's make-up is Löwdin's, in the free atoms' orbitals.", "dipole_and_polarisability": "ωB97M-V without its VV10 term, in PySCF, with all electrons in x2c-TZVPPall and diffuse functions. The polarisability is the electronic part alone, from the dipole in small static fields."}, "checks_against_measurements": ["On 1 measured peak cross section of a transition metal's compound, BEB on Hartree–Fock's levels is off by 0.30 Å² (2.0%), but that is too few to judge. BEB on G₀W₀'s levels is off by 9.7%.", "The rates, and the cross sections away from the peak, aren't checked.", "On 23 measured first photoelectron bands of transition metals' compounds (mostly closed shells), G₀W₀ is off by a mean of 0.25 eV (2.6%) and at most 0.7 eV, which passes the limit of 5% that was set beforehand. Their deeper levels aren't checked.", "On 16 measured polarisabilities (of hydrides, halides, three metallocenes and OsO4), ωB97M-V is off by a mean of 0.31 Å³ (3.6%), which passes the limit of 6% that was set beforehand, as do its trends. It had no case like this one, so this counts as unchecked."], "doubts": ["Some of these results are doubtful; see the notes after them."], "vertical_ionisation_energy_eV": {"ωB97M-V": 6.51, "PBE0-D3(BJ)": 6.45, "r²SCAN-D4": 6.41, "B2GP-PLYP-D3(BJ)": 6.73}, "Hartree–Fock_orbitals_[binding_eV,kinetic_eV,electrons]": [[6.9, 38.4, 2, "moved to the ionisation energy"], [8.9, 118.2, 2], [10.2, 54.1, 2], [11.4, 83.1, 2], [11.7, 75.8, 2], [12.1, 162.3, 2], [12.4, 129.3, 2], [12.6, 79.0, 2], [13.4, 38.0, 2], [13.6, 189.1, 2], [13.6, 231.2, 2], [13.7, 47.4, 2], [14.3, 39.2, 2], [14.5, 82.8, 2], [14.5, 102.0, 2], [14.7, 42.8, 4], [14.9, 99.3, 2], [15.2, 34.9, 2], [15.8, 42.9, 2], [16.2, 64.5, 2], [16.3, 28.1, 4], [17.1, 30.5, 4], [17.6, 37.4, 4], [18.7, 42.5, 2], [19.4, 44.1, 2], [20.3, 42.1, 2], [23.7, 40.5, 2], [24.7, 39.2, 2], [25.5, 36.0, 2], [26.8, 38.6, 2], [28.1, 39.4, 4], [32.6, 48.5, 4], [34.0, 58.1, 2], [92.0, 137.7, 6], [140.8, 72.3, 2], [306.0, 435.9, 18], [423.0, 602.0, 6]], "BEB_cross_section_Å²": {"8 eV": 0.485, "10 eV": 1.18, "12 eV": 2.02, "15 eV": 3.91, "20 eV": 9.03, "30 eV": 17.6, "50 eV": 25.8, "70 eV": 28.3, "100 eV": 28.5, "200 eV": 23.9, "500 eV": 14.9, "1000 eV": 9.25}, "its_peak": {"eV": 86, "Å²": 28.7}, "BEB_rate_coefficient_for_Maxwellian_electrons_m³_per_s": {"kT = 2 eV": {"value": 1.5e-15, "with_the_methods'_highest_and_lowest_ionisation_energies": [1.3e-15, 1.5e-15]}, "kT = 3 eV": {"value": 7.4e-15, "with_the_methods'_highest_and_lowest_ionisation_energies": [6.9e-15, 7.7e-15]}, "kT = 5 eV": {"value": 3.8e-14, "with_the_methods'_highest_and_lowest_ionisation_energies": [3.6e-14, 3.8e-14]}, "kT = 10 eV": {"value": 1.8e-13, "with_the_methods'_highest_and_lowest_ionisation_energies": [1.8e-13, 1.9e-13]}}, "on_G₀W₀'s_levels": {"G₀W₀_levels_[binding_eV,kinetic_eV,electrons,make-up]": [[6.7, 45.7, 2, "46% N 2p, 44% C 2p"], [7.7, 120.6, 2, "40% N 2p, 29% Cu 3d"], [8.9, 120.2, 2, "33% Cu 3d, 31% N 2p"], [9.0, 189.1, 2, "61% Cu 3d, 22% N 2p"], [9.2, 219.4, 4, "77% Cu 3d"], [10.1, 176.3, 2, "65% Cu 3d"], [10.6, 116.0, 2, "39% C 2p, 36% Cu 3d"], [10.9, 109.3, 2, "32% Cu 3d, 32% N 2p"], [11.2, 44.3, 2, "52% C 2p, 24% N 2p"], [12.3, 38.3, 2, "56% C 2p, 27% H 1s"], [12.5, 43.6, 2, "57% C 2p, 24% H 1s"], [12.6, 70.8, 2, "39% N 2p, 32% C 2p"], [13.1, 45.0, 2, "47% C 2p, 28% H 1s"], [13.5, 34.7, 2, "55% C 2p, 33% H 1s"], [13.5, 49.2, 2, "41% C 2p, 29% N 2p"], [13.7, 28.4, 4, "60% C 2p, 34% H 1s"], [13.9, 46.8, 4, "40% C 2p, 22% N 2p"], [14.3, 44.3, 2, "51% C 2p, 29% N 2p"], [15.0, 26.5, 4, "57% C 2p, 24% H 1s"], [15.5, 32.2, 2, "60% C 2p"], [15.9, 28.0, 2, "62% C 2p, 27% H 1s"], [15.9, 35.1, 4, "55% C 2p"], [16.7, 39.2, 2, "38% C 2p, 26% N 2p"], [17.3, 42.9, 2, "51% C 2p"], [17.9, 42.6, 2, "49% C 2p, 22% C 2s"], [20.7, 41.6, 2, "39% C 2s, 25% H 1s"], [21.7, 40.6, 2, "38% C 2s, 29% H 1s"], [22.3, 36.9, 2, "41% C 2s, 27% H 1s"], [23.3, 39.7, 2, "50% C 2s, 22% H 1s"], [23.9, 41.5, 2, "52% C 2s"], [24.6, 39.1, 2, "47% C 2s, 25% H 1s"], [27.5, 49.4, 4, "40% N 2s, 33% C 2s"], [28.5, 58.6, 2, "41% N 2s, 29% C 2s"], [79.0, 137.4, 6, "100% Cu 3p", "DFT's"], [122.9, 72.1, 2, "99% Cu 3s", "DFT's"], [279.9, 435.4, 18, "99% C 1s", "DFT's"], [391.9, 601.4, 6, "100% N 1s", "DFT's"]], "BEB_cross_section_Å²": {"8 eV": 0.377, "10 eV": 1.25, "12 eV": 2.47, "15 eV": 5.39, "20 eV": 12.3, "30 eV": 22.5, "50 eV": 31.5, "70 eV": 33.9, "100 eV": 33.7, "200 eV": 28.0, "500 eV": 17.3, "1000 eV": 10.7}, "its_peak": {"eV": 81, "Å²": 34.2}, "BEB_rate_coefficient_for_Maxwellian_electrons_m³_per_s": {"kT = 2 eV": 1.6e-15, "kT = 3 eV": 9.1e-15, "kT = 5 eV": 4.9e-14, "kT = 10 eV": 2.3e-13}, "agreement": "Its first level, at 6.68 eV, is 3% above ωB97M-V's vertical ionisation energy. Its peak is 19% above that on Hartree–Fock's levels, and its rate at kT = 3 eV is 23% above theirs."}, "in_ωB97M-V": {"dipole_moment_D": 3.05, "mean_polarisability_Å³": 24.7}, "atoms_in_ωB97X-D3(BJ)_Å": "Cu 0.000 0.000 0.000; C 4.235 0.152 -0.217; C 2.802 -0.303 -0.008; N 1.816 0.556 -0.250; C 2.173 1.890 -0.710; C 2.637 -1.626 0.438; C 1.444 -2.341 0.719; C 1.613 -3.774 1.185; N 0.236 -1.837 0.596; C -0.916 -2.670 0.912; H 4.474 1.015 0.424; H 4.942 -0.655 0.016; H 4.402 0.467 -1.259; H 2.711 1.879 -1.675; H 2.807 2.436 0.013; H 1.263 2.484 -0.854; H 3.561 -2.186 0.588; H 1.105 -4.470 0.500; H 2.673 -4.053 1.240; H 1.163 -3.916 2.180; H -1.832 -2.089 0.752; H -0.969 -3.570 0.273; H -0.910 -3.009 1.964; C -1.415 2.755 -0.845; C -1.406 1.349 -0.388; N -1.933 0.344 -0.041; H -2.451 3.113 -0.928; H -0.920 2.833 -1.823; H -0.866 3.384 -0.130", "notes_on_the_results": {"doubts": ["In the reference determinant of B2GP-PLYP-D3(BJ), Cu(nacnac)(NCMe)⁺ at the neutral's structure is a mixture of spins (⟨S²⟩ is 0.94, against 0.75 for a pure doublet), which makes B2GP-PLYP-D3(BJ) less sure."]}, "run_times": ["ωB97X-D3(BJ) relaxations of a neutral species, with its vibrations, and its single points in four functionals and with spin–orbit coupling, and its ions at that structure, its Hartree–Fock orbitals and its dipole in small fields, in PySCF (29 atoms): 4,029 s on 16 vCPUs (AMD EPYC).", "ωB97X-D3(BJ) single points of a neutral and its cation, with the neutral's Hartree–Fock orbitals and G0W0 levels, in PySCF (29 atoms): 863 s on 16 vCPUs (Intel Xeon)."]}